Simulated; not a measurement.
{"series": "Competing phases: rutile TiO₂ with n times 1 In for Ti and 1 interstitial Li, in the lowest arrangement found, stress-free", "what_changes": "the share", "about": "These values are gathered from the members' own records, and the series may have further members that aren't given here. A pair of members is compared in the methods that have both. The methods disagree on it if two put it in opposite orders, each by more than any stated margin, and it's otherwise too close to tell if one is within that margin. Signs are counted likewise. A percentage is null where the mean size is within the margin. Agreement between methods doesn't show that they're right.", "quantities": [{"quantity": "the anatase phase's energy over the rutile one's, in meV per formula unit", "methods_and_checks": [{"for": ["n = 0"], "about": "DFT in VASP at 0 K, in small ordered cells, from structures that the learned potential PET-MAD proposed. Each functional has its own relaxations, but for HSE06, which is on the r²SCAN+rVV10 structures. Of the checks against measurements that bear on such cells, r²SCAN+rVV10 passed none and missed 1, as the members' records say. Every method here puts undoped anatase, brookite and α-PbO₂-type TiO₂ below rutile, though all three are measured to lie above it."}, {"for": ["n = 1 in 16 formula units, Ti₁₅InLiO₃₂", "n = 1 in 8 formula units, Ti₇InLiO₁₆", "n = 2 in 8 formula units, Ti₆In₂Li₂O₁₆"], "about": "DFT in VASP at 0 K, in small ordered cells, from structures that the learned potential PET-MAD proposed. Each functional has its own relaxations, but for HSE06, which is on the r²SCAN+rVV10 structures. Of the checks against measurements that bear on such cells, r²SCAN+rVV10 passed none and missed 1, as the members' records say. A doped cell is one arrangement in one shape of cell, either of which can decide the sign of a change. Every method here puts undoped anatase, brookite and α-PbO₂-type TiO₂ below rutile, though all three are measured to lie above it."}], "members": [{"member": "n = 0", "r²SCAN+rVV10": -4.3, "PBEsol": -62.8, "LDA": -34.6, "HSE06": -91.3}, {"member": "n = 1 in 16 formula units, Ti₁₅InLiO₃₂", "r²SCAN+rVV10": -2.9, "PBEsol": -57.3, "LDA": -31.2, "HSE06": -89.4}, {"member": "n = 1 in 8 formula units, Ti₇InLiO₁₆", "note": "As the cell repeats, its added In and Li atoms form endless rows of sites under 4.7 Å apart.", "r²SCAN+rVV10": 12.1, "PBEsol": -40.0, "LDA": -15.7, "HSE06": -67.4}, {"member": "n = 2 in 8 formula units, Ti₆In₂Li₂O₁₆", "note": "As the cell repeats, its added In and Li atoms form an endless network of sites under 4.7 Å apart.", "r²SCAN+rVV10": 68.3, "PBEsol": 22.3, "LDA": 41.9, "HSE06": 6.5}], "agreement": {"margin": 1.5, "all methods": {"on_each_member's_sign": {"agree": 3, "disagree": 1}, "on_each_pair's_order": {"agree": 5, "disagree": 0, "too_close_to_tell": 1}}, "PBEsol against r²SCAN+rVV10": {"on_each_member's_sign": {"agree": 3, "disagree": 1}, "on_each_pair's_order": {"agree": 5, "disagree": 0, "too_close_to_tell": 1}, "mean_difference": -52.8, "mean_absolute_difference_as_percent_of_the_mean_size": 240.9, "mean_absolute_difference_in_changes_between_members_as_percent_of_their_mean_size": 17.1}, "LDA against r²SCAN+rVV10": {"on_each_member's_sign": {"agree": 3, "disagree": 1}, "on_each_pair's_order": {"agree": 5, "disagree": 0, "too_close_to_tell": 1}, "mean_difference": -28.2, "mean_absolute_difference_as_percent_of_the_mean_size": 128.8, "mean_absolute_difference_in_changes_between_members_as_percent_of_their_mean_size": 5.2}, "HSE06 against r²SCAN+rVV10": {"on_each_member's_sign": {"agree": 3, "disagree": 1}, "on_each_pair's_order": {"agree": 5, "disagree": 0, "too_close_to_tell": 1}, "mean_difference": -78.7, "mean_absolute_difference_as_percent_of_the_mean_size": 359.4, "mean_absolute_difference_in_changes_between_members_as_percent_of_their_mean_size": 35.5}}}]}